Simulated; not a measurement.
{"formula": "Ni5SnP", "space_group": "P4/mmm", "property": "plasma frequency and Fermi velocity", "method": {"name": "r²SCAN", "program": "The DFT code and BoltzTraP2 26.3.1", "known_error": "In our tests on 28 metals, its plasma frequencies missed the measured ones by 13% in the median and were mostly too high, most of all in the magnets Fe and FeSn, at 1.7 and 2.6 times the measured."}, "notes": ["BoltzTraP2 interpolated the bands from 555 irreducible k-points. The sums over the Fermi surface are at 300 K, without spin–orbit coupling. The plasma frequency is Drude's, unscreened. All electrons are taken to have one mean free path λ, which isn't calculated. Correlations that make electrons heavier are left out."], "structure": {"cell": {"a": 3.666, "c": 6.32}, "sites": [["Ni", "1a", 0, 0, 0], ["Ni", "4i", 0, 0.5, 0.2988], ["Sn", "1c", 0.5, 0.5, 0], ["P", "1b", 0, 0, 0.5]], "relaxed_in": "r²SCAN", "starting_structure": "a calculated one, made by putting other elements into a structure from the Materials Project or the Crystallography Open Database and relaxing it with the learned potential PET-OMat"}, "values": {"plasma_frequency_eV": 3.98, "rms_fermi_velocity_1e5_m_per_s": 3.36, "resistivity_times_mean_free_path_1e-16_ohm_m2": 12.1, "lowest_plasma_frequency_eV": 3.79, "highest_plasma_frequency_eV": 4.32, "resistivity_times_mean_free_path_along_best_axis_1e-16_ohm_m2": 11.6, "resistivity_times_mean_free_path_along_worst_axis_1e-16_ohm_m2": 12.4}, "ground_state": {"method": "r²SCAN", "program": "dft", "energy_above_hull_meV_per_atom": 0, "magnetic_order": "none"}, "notes_on_the_results": {"notes": ["The plasma frequency is 3.79 eV in the ab plane and 4.32 along c, with a root mean square of 3.98. On their own k-mesh, these sums have 0.65 states per eV and atom at the Fermi level.", "The resistivity times λ is 12.4 × 10⁻¹⁶ Ω m² in the ab plane and 11.6 along c, with a harmonic mean of 12.1."]}, "run_times": {"this_property": ["r²SCAN single point with band energies, 4 runs (7 atoms, 512 k-points): from 13 s (bands at 90 k-points) to 25 s (bands at 320 k-points) on 4 vCPUs (AMD EPYC), summing to 82 s.", "r²SCAN single point with band energies (7 atoms, 512 k-points, bands at 555 k-points): 11 s on 16 vCPUs (AMD EPYC).", "BoltzTraP2, band interpolation and Boltzmann transport, 3 runs (7 atoms, 5 bands): from 6 s (220 irreducible k-points) to 7 s (555 irreducible k-points) on 4 vCPUs (AMD EPYC), summing to 20 s.", "Together these used 9.7 vCPU-minutes."]}}